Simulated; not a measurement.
{"formula": "AgF", "space_group": "Fm-3m", "property": "relaxed structure and ground state", "method": {"name": "optB86b-vdW", "program": "VASP 6.6.1", "in_general": "The crystal is relaxed with density functional theory in VASP, a plane-wave PAW code, using optB86b-vdW, a nonlocal van der Waals functional, with spin. DFT starts from a learned potential's guess (PET-MAD or PET-OMat) where that lies near the starting structure, and from the starting structure too where the guess goes far. A few collinear magnetic orders are tried wherever a moment survives, and the relaxation keeps the starting symmetry unless such an order lowers it. All this is at 0 K, for perfectly ordered crystals, without zero-point energy, spin–orbit coupling or a Hubbard U. VASP gives the energies, forces and stresses, and our own optimiser moves the atoms and the cell, with the stress corrected for the finite cutoff."}, "values": {"volume_Å3_per_atom": 15.08, "density_g_per_cm3": 6.98, "formation_energy_eV_per_atom": -0.971, "band_gap_eV": 0.0, "magnetic_order": "none"}, "structure": {"cell": {"a": 4.942}, "sites": [["Ag", "4a", 0, 0, 0], ["F", "4b", 0.5, 0.5, 0.5]], "relaxed_in": "optB86b-vdW", "starting_structure": "a measured one from the Crystallography Open Database", "before_relaxation": {"space_group": "Fm-3m", "cell": {"a": 4.92}, "sites": [["Ag", "4a", 0, 0, 0], ["F", "4b", 0.5, 0.5, 0.5]]}}, "measured": ["Measured at an unlisted temperature: a = 4.920 Å (Wyckoff, Crystal Structures, volume 1, 1963; COD 9008598). The relaxed volume is 1.4% larger."], "notes_on_the_results": {"notes": ["Relaxed AgF: space group Fm-3m, 2 atoms in the primitive cell, 15.08 Å³ per atom, 6.98 g/cm³", "Neighbours: Ag has 6 F at 2.47 Å [AgF₆ octahedron]. F has 6 Ag at 2.47 Å. The shortest Ag–Ag distance is 3.49 Å.", "Formation energy: −0.971 eV per atom, from fcc Ag (space group Fm-3m) and F₂ molecules.", "Magnetism: no moments. No lower state came from starting with parallel or opposed spins.", "Band gap (optB86b-vdW): none, as the valence and conduction bands overlap, by at least 0.48 eV. The density of states at the Fermi level, averaged over about 0.1 eV, is 0.23 per eV per atom."]}, "run_times": {"this_calculation": ["VASP, optB86b-vdW single point, 6 runs (light settings): from 10 s (2 atoms, 432 k-points) to 34 s (4 atoms, 256 k-points, spin-polarised) on 16 vCPUs, summing to 1.9 min.", "The learned potential PET-OMat, finite-difference Hessian to precondition DFT's relaxation, 2 runs (2 atoms): 9 to 11 s each on 4 vCPUs (AMD EPYC).", "VASP, optB86b-vdW relaxation, 2 runs (2 atoms, 3 steps): 33 s (12×12×12 k-mesh) and 49 s (15×15×15 k-mesh) on 16 vCPUs (AMD EPYC).", "VASP, optB86b-vdW single point with band energies (2 atoms, 11×11×11 k-mesh, bands at 520 k-points): 38 s on 16 vCPUs (AMD EPYC).", "Together these used 65 vCPU-minutes."]}}